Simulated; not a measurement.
{"material": "amorphous SiO₂/largely crystalline HfO₂ with an oxide layer of 75% Ce and 25% Ac", "family": "dipole layers between amorphous silica and largely crystalline hafnia", "design": {"dopant": "Ac", "codopant": "Ce", "share": 75}, "added_cations_1e14_per_cm2": {"Ac": 1.81, "Ce": 5.44}, "method": "Learned potentials made this structure. NEP89 quenched the two films, and PET-MAD relaxed them, and then, with every mass set to 25 u, melted the middle of the stack at 5000 K, held it at 3200 K for 4.5 ps, cooled it to 1400 K in 9 ps and then to 100 K, and relaxed it. r²SCAN at 500 eV (PAW, Γ point, dipole correction) then relaxed it for up to 12 steps, towards 0.12 eV/Å. Atoms tagged 0 stayed where the potentials put them, and those tagged 2 moved as one body. The undoped stacks' and crystalline oxides' values were calculated beforehand in the DFT code, with the same PAW files. A threshold shift is the vacuum step of a blank, which is the same stack with a layer of HfO₂, less this stack's.", "check_against_measurements": "This method missed its check: for six elements, differences between mean shifts were 0.32 V off, where 0.25 was allowed and predicting no change gives 0.44. That supports a large change's direction, and not its size. The other quantities are unchecked. No measured shift was compared for Ac. No measured shift was compared for Ce.", "limits": "There is no silicon channel, gate metal or fixed charge, and the layer was put at the interface by hand. The potentials have no explicit long-range electrostatics. PET-MAD's energies favour large dipoles more than r²SCAN's do, so it probably exaggerates differences between layers. The slab's free faces can set its gap. The melt's height is fixed by an assumed volume for each oxide, which the added thickness mostly repeats.", "note": "This is one small glass. Its step scatters from glass to glass by 0.6 to 1.2 V, depending on the layer, so only the mean of many is a prediction. A state's shares are as the DFT code divides it among the atoms, and another division would give other shares.", "zero_of_the_shifts": "The blank only adds HfO₂ to HfO₂, which should shift nothing, yet its vacuum step lies 0.26 ± 0.05 V from that of the stack with no layer, for an unknown cause. So the zero of these shifts is unsure by about that much, and those from the blank were mostly more negative than the measured ones.", "threshold_shift_of_all_cells_V": {"mean": -0.595, "standard_error": 0.069, "cells": 121, "mean_from_the_stack_with_no_layer": -0.328}, "r2SCAN": {"vacuum_step_hafnia_less_silica_eV": -0.07, "slab_gap_eV": 0.26, "highest_filled_state_shares": {"Si": 0.0, "O": 0.95, "Hf": 0.05, "Ce": 0.0, "Ac": 0.0}, "lowest_empty_state_shares": {"Si": 0.0, "O": 0.04, "Hf": 0.0, "Ce": 0.96, "Ac": 0.0}, "threshold_shift_V": -1.323, "largest_force_left_eV_per_angstrom": 0.149, "dopants": {"Ac": {"effective_coordination_number": 5.41, "oxygen_bond_angstrom": 2.494, "share_of_its_oxygens_on_Si": 0.42, "share_of_its_oxygens_on_Hf": 0.58}, "Ce": {"effective_coordination_number": 4.81, "oxygen_bond_angstrom": 2.211, "share_of_its_oxygens_on_Si": 0.52, "share_of_its_oxygens_on_Hf": 0.36}}, "Si_O_Si_bridges": 40, "oxygens_on_one_Si": 16, "O_O_bonds": 0}, "structure_from_the_learned_potentials": {"cell_angstrom": [10.5, 10.5, 30.0], "elements": "Si O O O O O O O O O Si Si O Si O O O O O Si O O Si Si Si O O Si O O O O O Si Si Si Si O O O Si O Si O O Si O Si O O O O O O O Si Si O O Si O Si Si O O Si O O O O O Si Hf Hf O Hf Hf O O O Hf O Hf O O O O O O O O O O O Hf Hf O O O O O O O O O O O Hf O O O Hf O Hf Hf O Hf O O Hf O Hf Hf O O Hf O O Hf O O Hf Hf O Hf O O O Hf O Hf O O Hf O O O Ce Ac Ce O O Ac Ce O O Ce O Ce O O O O O O O Ce", "tags": "01001000000011111010000110011010001111010101011010101011001001100001111011121212221222222221112211222112122112121211121212221112211121211112122111111111111111111111111", "positions_angstrom": [[1.001, 0.464, 6.437], [1.095, 1.451, 13.842], [0.733, 9.462, 5.81], [10.414, 1.648, 6.095], [8.606, 6.733, 18.662], [9.079, 9.995, 8.774], [3.467, 5.588, 7.649], [7.79, 6.24, 5.449], [2.524, 7.428, 5.824], [0.857, 7.606, 7.762], [3.625, 1.691, 6.9], [9.263, 5.832, 6.032], [8.883, 1.603, 12.694], [3.553, 0.472, 11.847], [9.736, 3.799, 11.365], [7.632, 4.503, 12.665], [3.193, 4.281, 16.918], [1.061, 4.887, 7.998], [4.032, 6.95, 16.379], [0.24, 6.236, 8.392], [2.949, 3.075, 7.387], [9.174, 3.035, 8.128], [0.988, 7.881, 6.159], [8.517, 4.981, 11.395], [2.743, 2.706, 16.903], [4.939, 6.402, 5.501], [7.831, 2.153, 6.071], [1.057, 2.856, 14.624], [0.302, 6.552, 9.973], [4.55, 7.909, 7.581], [4.956, 2.28, 9.949], [6.599, 3.22, 8.128], [0.977, 0.293, 8.043], [2.572, 4.368, 8.261], [9.32, 2.174, 11.22], [0.056, 10.427, 9.343], [1.238, 7.722, 10.659], [7.528, 8.983, 10.631], [10.41, 6.859, 5.439], [4.586, 1.049, 12.941], [3.802, 6.824, 6.616], [7.982, 2.243, 10.276], [9.294, 2.764, 6.505], [7.87, 4.794, 9.903], [5.089, 1.95, 6.233], [7.762, 7.961, 11.926], [8.645, 6.608, 11.588], [7.906, 3.385, 9.106], [2.889, 4.061, 9.802], [3.947, 0.714, 8.134], [2.786, 1.797, 11.251], [9.305, 6.053, 7.656], [10.358, 1.147, 10.452], [6.349, 5.993, 7.611], [2.6, 9.824, 12.464], [3.744, 3.036, 10.74], [7.565, 9.588, 9.105], [6.233, 4.165, 5.674], [2.791, 7.277, 10.576], [6.339, 5.727, 6.004], [6.504, 0.295, 8.879], [5.002, 0.752, 9.365], [2.209, 8.415, 13.209], [2.498, 0.951, 5.989], [7.126, 8.416, 8.086], [6.422, 2.822, 6.542], [9.533, 4.225, 5.779], [6.299, 7.544, 12.55], [5.598, 7.002, 9.866], [4.332, 4.008, 11.879], [4.458, 10.328, 10.611], [5.906, 7.376, 8.316], [1.835, 2.925, 20.432], [8.854, 2.844, 20.3], [5.326, 9.526, 18.94], [8.818, 7.078, 24.132], [5.328, 8.144, 20.431], [1.814, 8.332, 22.548], [1.996, 9.674, 18.852], [1.817, 0.358, 22.743], [3.566, 9.745, 23.032], [5.316, 8.333, 22.55], [7.055, 5.578, 19.511], [0.07, 5.928, 24.556], [3.566, 3.122, 24.503], [8.817, 5.606, 22.746], [0.067, 8.368, 24.505], [5.315, 3.082, 22.546], [7.062, 3.12, 24.502], [7.066, 8.371, 24.507], [3.568, 0.682, 24.556], [3.544, 7.075, 20.509], [3.61, 4.233, 20.836], [9.605, 0.134, 15.592], [3.567, 4.493, 23.031], [0.067, 9.743, 23.034], [0.178, 1.829, 20.098], [2.553, 1.84, 18.28], [0.067, 3.12, 24.501], [7.066, 0.681, 24.561], [1.817, 3.083, 22.546], [7.066, 9.532, 20.909], [10.49, 4.271, 20.871], [3.567, 5.931, 24.559], [2.262, 3.894, 14.235], [8.816, 8.333, 22.55], [5.318, 0.357, 22.742], [8.579, 5.644, 16.814], [10.166, 3.637, 14.415], [5.316, 5.607, 22.743], [3.512, 1.703, 20.685], [7.066, 9.743, 23.036], [8.48, 1.634, 18.655], [1.818, 7.078, 24.13], [5.323, 2.87, 20.43], [3.79, 2.042, 15.853], [7.042, 0.331, 19.303], [8.816, 0.356, 22.747], [5.542, 6.797, 18.872], [5.317, 1.828, 24.13], [5.517, 4.261, 18.962], [8.816, 1.829, 24.131], [5.316, 7.078, 24.132], [7.065, 5.932, 24.556], [3.591, 9.526, 20.905], [3.696, 0.277, 19.263], [7.108, 1.728, 20.77], [0.067, 0.681, 24.557], [1.818, 1.83, 24.13], [7.126, 7.031, 20.849], [0.05, 9.449, 20.875], [1.766, 8.255, 20.318], [7.065, 4.494, 23.031], [8.62, 9.511, 18.824], [0.068, 4.494, 23.031], [6.643, 2.077, 14.287], [7.123, 4.204, 20.953], [8.751, 4.347, 18.8], [8.85, 8.255, 20.383], [1.819, 5.608, 22.74], [0.118, 5.566, 19.13], [3.563, 8.372, 24.502], [8.816, 3.082, 22.548], [8.232, 3.305, 14.119], [0.778, 9.194, 10.105], [7.812, 4.143, 15.822], [1.67, 4.282, 18.985], [4.532, 6.383, 11.567], [10.477, 0.446, 18.045], [3.648, 5.597, 18.872], [1.214, 2.563, 16.257], [8.461, 8.997, 12.985], [2.037, 6.064, 15.577], [5.592, 7.244, 15.078], [1.439, 8.656, 14.606], [0.97, 7.823, 12.278], [10.314, 10.209, 13.87], [3.424, 7.37, 13.406], [4.512, 3.213, 14.205], [4.987, 5.214, 14.222], [5.364, 1.502, 18.892], [0.017, 7.002, 20.505], [5.878, 9.501, 14.771], [1.731, 6.872, 18.664], [0.008, 5.693, 16.884], [7.546, 6.966, 15.829], [6.621, 0.108, 13.397]]}, "structure_after_r2SCAN": {"cell_angstrom": [10.5, 10.5, 30.0], "elements": "Si O O O O O O O O O Si Si O Si O O O O O Si O O Si Si Si O O Si O O O O O Si Si Si Si O O O Si O Si O O Si O Si O O O O O O O Si Si O O Si O Si Si O O Si O O O O O Si Hf Hf O Hf Hf O O O Hf O Hf O O O O O O O O O O O Hf Hf O O O O O O O O O O O Hf O O O Hf O Hf Hf O Hf O O Hf O Hf Hf O O Hf O O Hf O O Hf Hf O Hf O O O Hf O Hf O O Hf O O O Ce Ac Ce O O Ac Ce O O Ce O Ce O O O O O O O Ce", "tags": "01001000000011111010000110011010001111010101011010101011001001100001111011121212221222222221112211222112122112121211121212221112211121211112122111111111111111111111111", "positions_angstrom": [[1.001, 0.464, 6.437], [1.159, 1.459, 13.904], [0.733, 9.462, 5.81], [10.414, 1.648, 6.095], [9.212, 7.124, 18.563], [9.079, 9.995, 8.774], [3.467, 5.588, 7.649], [7.79, 6.24, 5.449], [2.524, 7.428, 5.824], [0.857, 7.606, 7.762], [3.625, 1.691, 6.9], [9.263, 5.832, 6.032], [9.031, 1.706, 12.606], [3.745, 0.527, 11.912], [9.809, 3.865, 11.224], [7.768, 4.5, 12.657], [3.68, 4.352, 16.502], [1.061, 4.887, 7.998], [4.348, 7.01, 16.389], [0.24, 6.236, 8.392], [2.949, 3.075, 7.387], [9.174, 3.035, 8.128], [0.988, 7.881, 6.159], [8.567, 5.02, 11.348], [3.058, 2.876, 16.713], [4.939, 6.402, 5.501], [7.831, 2.153, 6.071], [1.242, 2.937, 14.534], [0.325, 6.566, 9.976], [4.55, 7.909, 7.581], [4.984, 2.308, 9.898], [6.599, 3.22, 8.128], [0.977, 0.293, 8.043], [2.572, 4.368, 8.261], [9.394, 2.244, 11.124], [0.057, 10.427, 9.324], [1.265, 7.746, 10.648], [7.548, 8.992, 10.618], [10.41, 6.859, 5.439], [4.863, 0.939, 12.987], [3.802, 6.824, 6.616], [8.009, 2.245, 10.261], [9.294, 2.764, 6.505], [7.848, 4.804, 9.892], [5.089, 1.95, 6.233], [7.788, 8.009, 11.908], [8.658, 6.65, 11.555], [7.906, 3.385, 9.106], [2.878, 4.039, 9.804], [3.947, 0.714, 8.134], [2.991, 1.92, 11.466], [9.305, 6.053, 7.656], [10.42, 1.178, 10.401], [6.349, 5.993, 7.611], [2.644, 9.962, 12.436], [3.842, 3.11, 10.733], [7.565, 9.588, 9.105], [6.233, 4.165, 5.674], [2.81, 7.287, 10.589], [6.339, 5.727, 6.004], [6.504, 0.295, 8.879], [5.013, 0.768, 9.352], [2.219, 8.582, 13.18], [2.498, 0.951, 5.989], [7.126, 8.416, 8.086], [6.422, 2.822, 6.542], [9.533, 4.225, 5.779], [6.36, 7.583, 12.587], [5.612, 7.035, 9.881], [4.518, 4.133, 11.774], [4.473, 10.364, 10.595], [5.906, 7.376, 8.316], [2.355, 3.424, 20.218], [9.324, 3.318, 20.127], [5.828, 10.016, 18.72], [9.321, 7.611, 23.906], [5.823, 8.648, 20.219], [2.317, 8.866, 22.321], [2.585, 10.063, 18.636], [2.32, 0.891, 22.516], [4.07, 10.278, 22.805], [5.819, 8.866, 22.323], [7.526, 6.117, 19.305], [0.573, 6.462, 24.329], [4.069, 3.655, 24.276], [9.32, 6.139, 22.52], [0.57, 8.901, 24.278], [5.818, 3.615, 22.32], [7.566, 3.654, 24.275], [7.569, 8.904, 24.281], [4.071, 1.215, 24.33], [4.052, 7.561, 20.28], [4.098, 4.739, 20.601], [8.92, 0.497, 14.923], [4.07, 5.026, 22.805], [0.57, 10.276, 22.808], [0.667, 2.332, 19.992], [2.927, 2.23, 18.187], [0.57, 3.653, 24.274], [7.569, 1.214, 24.334], [2.32, 3.616, 22.32], [7.565, 10.039, 20.691], [10.973, 4.79, 20.626], [4.07, 6.464, 24.332], [2.457, 3.876, 14.0], [9.319, 8.866, 22.323], [5.822, 0.89, 22.516], [9.051, 5.677, 16.73], [10.372, 3.744, 14.332], [5.819, 6.14, 22.516], [4.024, 2.205, 20.482], [7.569, 10.277, 22.81], [9.008, 2.079, 18.495], [2.321, 7.611, 23.903], [5.815, 3.375, 20.207], [3.95, 1.987, 15.672], [7.524, 0.817, 19.091], [9.319, 0.89, 22.52], [6.038, 7.311, 18.649], [5.82, 2.362, 23.903], [6.003, 4.767, 18.724], [9.32, 2.362, 23.905], [5.819, 7.612, 23.906], [7.568, 6.465, 24.33], [4.116, 10.024, 20.701], [4.211, 0.742, 19.08], [7.58, 2.229, 20.558], [0.57, 1.214, 24.33], [2.321, 2.363, 23.903], [7.603, 7.533, 20.657], [0.54, 9.989, 20.541], [2.29, 8.703, 20.129], [7.568, 5.027, 22.805], [9.037, 9.92, 18.59], [0.571, 5.027, 22.804], [6.709, 2.296, 14.332], [7.616, 4.72, 20.719], [9.152, 4.727, 18.546], [9.342, 8.712, 20.181], [2.322, 6.141, 22.513], [0.62, 6.081, 18.984], [4.066, 8.905, 24.275], [9.319, 3.616, 22.321], [8.438, 3.313, 14.088], [0.781, 9.203, 10.089], [8.051, 4.362, 15.66], [2.191, 4.755, 18.719], [4.586, 6.469, 11.654], [11.005, 0.794, 18.142], [4.126, 6.07, 18.643], [1.48, 2.769, 16.168], [8.501, 9.038, 12.962], [2.39, 6.14, 15.363], [5.993, 7.18, 15.195], [1.408, 8.897, 14.536], [0.989, 7.941, 12.261], [10.317, 10.336, 13.642], [3.413, 7.523, 13.368], [4.676, 3.331, 14.15], [4.981, 5.444, 14.035], [5.848, 2.005, 18.666], [0.543, 7.505, 20.389], [5.955, 9.379, 15.047], [2.181, 7.325, 18.495], [0.447, 5.949, 16.709], [7.893, 7.098, 15.999], [6.831, 0.167, 13.902]]}, "run_times": ["melt and quench of 2 cells with the learned potential PET-MAD, 64 runs (167 atoms): 2,176 to 5,663 s each on 4 vCPUs (AMD EPYC, Intel Xeon).", "r²SCAN relaxation, 126 runs (167 atoms): 623 to 8,731 s each on 16 vCPUs (AMD EPYC, Intel Xeon).", "HSE06 single point, 4 runs (167 atoms): 1,169 to 1,828 s each on 16 vCPUs (AMD EPYC, Intel Xeon).", "r²SCAN relaxation, with no result as it passed its time limit: 21,604 s on 16 vCPUs (Intel Xeon)."]}